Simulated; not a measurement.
{"title": "Selective deposition: binding and first reactions of MoO₂Cl₂ [dichlorodioxomolybdenum] on bare Cu(111)", "notation": "A star marks what is bound to the surface.", "series": [{"series": "Selective deposition: MoO₂Cl₂ [dichlorodioxomolybdenum] on each surface", "what_changes": "the surface"}, {"series": "Selective deposition: each precursor on bare Cu(111)", "what_changes": "the precursor"}], "method": {"slab": "The slab was cut from the bulk crystal, with 4 atomic layers. The lowest 2 are held at the bulk's places. For this record DFT relaxed all but the 32 held atoms of the slab's 64 (Cu₆₄), in a periodic cell of 10.07 by 10.07 Å at 120° (0.88 nm²) that is 25 Å high.", "dft": "Plane-wave PAW DFT, with a cutoff of 540 eV (around which the plane waves fade out), a 4×4 mesh of k-points shifted from Γ by 0.5 and 0.5 of a step, Gaussian smearing of 0.2 eV and a dipole correction. Each gas is one molecule in a box, at the same cutoff. Structures were converged on r²SCAN+rVV10's own forces, to 0.03 eV/Å unless a doubt says otherwise, by our optimiser, in which a learned potential only chooses the next point. Each energy is then a single point with a search for lower electronic states, magnetic ones included. The values in optB88-vdW, rev-vdW-DF2 and RPBE are such single points on r²SCAN+rVV10's structures, and not those methods' own minima or saddles. RPBE has no dispersion term, so can put a state that dispersion binds, as it does a large adsorbed molecule, far too high.", "search_for_poses": "Poses of the whole molecule were proposed by the learned potential PET-MAD-S 1.6.0 and another learned potential, from 208 starts and by brief heating. DFT relaxed 7 of the lowest. The bound state is the lowest that stayed whole, of those and of the reactions' own starts, and a lower one may exist.", "search_for_reactions": "The sorts of reaction were chosen by rule, from the molecule's groups and the face's sites. Each was searched with the potential PET-MAD (PET-MAD-S 1.6, learned from r²SCAN without spin), with D3(BJ) added, from many docked starts at a few sites of each kind and from the lowest poses, by climbing from half-made bonds and by driving them. DFT followed the likeliest paths of the likeliest sorts, going by their tops and by how firmly their products are held. A product is its own path's, and a lower one may lie at another site. A saddle has a negative curvature in DFT, and was followed down on both sides. No barrier was searched for between the gas, the bound state and a path's own start. A lower path, or another reaction altogether, may exist.", "warnings": "The optimiser's points go through the program's interface for dynamics, which can warn of a trajectory's energy whenever the search jumps to an unrelated structure. A real change of electronic state at a given structure shows against its single point, and is then listed as a doubt.", "states": "All of these are r²SCAN+rVV10's, unless a key names another method. An atom's number is its place in the cell, and a bonded neighbour is any atom within about 1.3 times the sum of the covalent radii, which at a saddle can be a mere contact. Energies count from the surface before the step, with any arriving gas far away. An imaginary wavenumber is from DFT's curvature along a direction that the optimiser's model gave, so its size is a lower limit. Where a molecule has no bound empty level, its LUMO is a state of its box. A d band's centre is taken from 10 eV below the Fermi level to 5 eV above. The dipole is the whole cell's, and is positive where its positive end is on top. Lists of vibrations hold the other atoms still, and so can give a smaller imaginary one. Positions are those of the molecule and the atoms that hold it, with the vacuum along +z."}, "known_errors": ["This method's transition states missed our check against measurements: r²SCAN+rVV10 put 18 of 19, mostly of small molecules on silicon and metals, lower against the gas than experiments do, and was off by 0.38 eV on average (76% of their mean size, or 3.7 decades in a rate at 250 °C), and rev-vdW-DF2 by 0.30 eV (59%). A second check judged r²SCAN+rVV10's mean errors by pass marks that we fixed beforehand. Its measurements are mostly of small molecules, and its desorptions mostly of weakly bound ones, near 200 K. The 55 free-energy barriers to desorption from metals were 22% off, mostly too high, which passes, but is no better than guessing one value for all (rev-vdW-DF2 was 30% off, mostly too low, and misses). Without Au and Ag r²SCAN+rVV10's error is 32%, which would miss. The 31 on bare oxides and graphite were 18% off, which passes (rev-vdW-DF2 was 29% off, and misses). The 20 prefactors of desorption were 1.5 decades off, mostly too high, which only just passes, but is no better than guessing one value for all. The 16 free-energy barriers to a first reaction on metals were 26% off, mostly too low, which misses (rev-vdW-DF2 was 26% off, mostly too low, and misses). The 14 free-energy barriers to a layer's decomposition on metals were 51% off, mostly too high, which misses, and is no better than guessing one value for all (rev-vdW-DF2 was 50% off, and misses). The worst was four times too high, in a perfect layer that left its fragments no free site, and 3 more layers gave no value. The 10 chances that a precursor reacts at a collision were 4.2 decades off, too high in 8, which misses, and is no better than guessing one value for all (rev-vdW-DF2 was 4.0 decades off, too high in 8, and misses). About half of those references are our estimates from the dose that saturates a face, whereas the calculation is for its best site. The 12 chances that H₂ or CH₄ reacts at a collision with a metal were 1.6 decades off, too high in 12, which passes (rev-vdW-DF2 was 1.0 decades off, too high in 10, and passes). The 43 full layers' densities were 27% off, which misses. On metals the outcome was right for 42 of 43 molecules that react on heating, and 18 of 27 that leave whole, which misses. Another 5 of its slowest cases hadn't ended. No rate was checked for a precursor of Mo, Ru or Hf, on a native oxide, or for any precursor on a layer.", "In r²SCAN+rVV10, 39 bound states moved by 0.02 eV on average (1% of the binding), and by 0.2 eV at most. The tops of 34 fastest reactions moved by 0.11 eV (11% of the barrier): four were lower by 0.1 to 0.5 eV, and three were higher, the worst by 0.8 and 1.2 eV. Once a slower reaction's top fell by 0.5 eV, which made it the fastest. Both searches share their potentials and their rules for sites, so they can miss the same path.", "Outside the rates, energies are electronic ones, extrapolated to no smearing, with no zero-point, thermal or entropy terms and no spin–orbit coupling. They hold for this slab and coverage, and the slab's size wasn't varied for this case.", "The face is one ideal slab, without steps, defects or impurities other than any that its description names, and it carries one such molecule in each cell.", "These are calculated steps on ideal slabs, and no forecast of whether or where a film grows, even where the methods agree. A rule that we built on such steps called 22 of 50 published cases of selective deposition rightly (44%), where always saying “no selectivity” gets 25."], "binding": {"value": {"quantity": "adsorption energy, which is negative where it binds. With its sign turned it's the barrier to desorption, if none lies in the way of adsorption", "eV": {"r²SCAN+rVV10": -1.45, "optB88-vdW": -0.93, "rev-vdW-DF2": -0.88, "RPBE": 0.48}, "agreement": "The slab's 3 methods with dispersion agree on the sign, and span 0.57 eV, or 39% of r²SCAN+rVV10's value. RPBE, without dispersion, has the opposite sign to r²SCAN+rVV10."}, "relaxed_poses_above_the_lowest_in_r²SCAN+rVV10_eV": "0.00 (it reacted), 0.00 (it reacted), 0.14 (it reacted), 0.15 (it reacted), 0.19 (it reacted), 0.38, 0.38. These are the relaxations' own energies, before any search for a lower magnetic state.", "held_by": "3 bonds between its Mo and the face's Cu, 2 bonds between its O and the face's Cu and 3 bonds between its Cl and the face's Cu", "shortest_distances_Å": {"its Mo to the face's Cu": 2.62, "its O to the face's Cu": 2.05, "its Cl to the face's Cu": 2.49}, "its_most_stretched_bond": "Mo–Cl, by 16%", "states": {"the surface alone": {"bonded_neighbours_Å": {"Cu50": "9 Cu at 2.50 to 2.52", "Cu54": "9 Cu at 2.50 to 2.52"}, "bader_charges_e": {"Cu50": -0.03, "Cu54": -0.03}, "work_function_eV": 4.93, "d_band_centres_from_the_fermi_level_eV": {"Cu50": -2.64, "Cu54": -2.64}, "dipole_e_Å": 0.0}, "the free molecule": {"bonded_neighbours_Å": {"Mo65": "O67 1.68, O66 1.68, Cl69 2.25, Cl68 2.25", "O67": "Mo65 1.68"}, "bader_charges_e": {"Mo65": 2.46, "O67": -0.75}, "homo_lumo_gap_eV": {"r²SCAN+rVV10": 4.18}}, "the bound molecule": {"bonded_neighbours_Å": {"Cu50": "O67 2.05, 9 Cu at 2.50 to 2.61, Mo65 2.84", "Cu54": "9 Cu at 2.46 to 2.56, Mo65 2.62, Cl68 2.65", "Mo65": "O66 1.73, O67 1.73, Cl69 2.29, Cl68 2.61, Cu54 2.62, Cu50 2.84, Cu49 2.85", "O67": "Mo65 1.73, Cu50 2.05"}, "bader_charges_e": {"Cu50": 0.17, "Cu54": -0.07, "Mo65": 2.08, "O67": -0.89, "sum over the atoms from the gas": -0.77}, "work_function_eV": 5.48, "dipole_e_Å": -0.26}}, "vibrations": {"method": "r²SCAN+rVV10, harmonic, with imaginary wavenumbers written as negative", "moving_atoms": "Cl2MoO2", "zero_point_energy_less_the_reactants_eV": -0.01, "wavenumbers_per_cm": [880, 836, 399, 312, 294, 267, 201, 166, 127, 118, 92, 72, 49, 43, 25]}, "positions_Å": "Cu49 0.01 5.77 12.24; Cu50 -1.30 8.04 12.24; Cu54 1.24 8.00 12.09; Cu58 3.79 7.99 12.18; Cu59 2.51 10.20 12.18; Mo65 0.33 7.48 14.49; O66 0.19 5.77 14.29; O67 -1.24 8.19 14.28; Cl68 2.60 8.74 14.23; Cl69 0.87 7.84 16.69"}, "reactions": [{"sort": "a reaction in which its Mo–Cl bond parts", "equation": "MoO₂Cl₂ → MoO₂Cl* + Cl*", "reacting_bonds": {"where_the_path's_search_began": "as in a pose that reacted while it was relaxed", "bonds_to_break": ["Mo65–Cl69"], "pairs_that_the_search_drew_together": ["Cl69–Cu58", "Mo65–Cu59"]}, "outcome": "One saddle was found on the path. The product has a lower form, which a learned potential found and DFT relaxed, and the way to it wasn't calculated. The reaction energy is that form's.", "values": [{"quantity": "barrier, from the bound molecule to the highest saddle", "eV": {"r²SCAN+rVV10": 0.08, "optB88-vdW": 0.13, "rev-vdW-DF2": 0.12, "RPBE": 0.12}, "agreement": "The slab's 3 methods with dispersion span 0.05 eV, about a value near zero."}, {"quantity": "energy of the highest saddle, from the reactants apart", "eV": {"r²SCAN+rVV10": -1.37, "optB88-vdW": -0.8, "rev-vdW-DF2": -0.75, "RPBE": 0.6}, "agreement": "The slab's 3 methods with dispersion agree on the sign, and span 0.62 eV, or 45% of r²SCAN+rVV10's value. RPBE, without dispersion, has the opposite sign to r²SCAN+rVV10."}, {"quantity": "reaction energy with all the products on the surface, from the reactants apart", "eV": {"r²SCAN+rVV10": -1.91, "optB88-vdW": -1.27, "rev-vdW-DF2": -1.23, "RPBE": 0.17}, "agreement": "The slab's 3 methods with dispersion agree on the sign, and span 0.68 eV, or 36% of r²SCAN+rVV10's value. RPBE, without dispersion, has the opposite sign to r²SCAN+rVV10."}], "states": [{"state": "the path's start", "is": "a minimum", "energy_eV": -1.45, "lengths_Å": {"Mo65–Cl69": 2.61, "Cl69–Cu58": 2.53, "Mo65–Cu59": 2.62}, "bonded_neighbours_Å": {"Cu58": "9 Cu at 2.48 to 2.57, Cl69 2.53", "Cu59": "9 Cu at 2.45 to 2.56, Cl69 2.60, Mo65 2.62", "Mo65": "O66 1.73, O67 1.73, Cl68 2.29, Cl69 2.61, Cu59 2.62, Cu55 2.82, Cu60 2.83", "Cl69": "Cu63 2.51, Cu58 2.53, Cu59 2.60, Mo65 2.61"}, "bader_charges_e": {"Cu58": 0.1, "Cu59": -0.07, "Mo65": 2.08, "Cl69": -0.57, "sum over the atoms from the gas": -0.77}, "work_function_eV": 5.46, "dipole_e_Å": -0.25, "other_bonds_since_the_reactants": "Cu55–Mo65, Cu55–O67, Cu59–Cl69, Cu60–Mo65, Cu60–O66 and Cu63–Cl69 formed"}, {"state": "the saddle", "is": "a saddle", "energy_eV": -1.37, "lengths_Å": {"Mo65–Cl69": 3.19, "Cl69–Cu58": 2.34, "Mo65–Cu59": 2.57}, "imaginary_wavenumber_per_cm": 89, "bonded_neighbours_Å": {"Cu58": "Cl69 2.34, 9 Cu at 2.48 to 2.61", "Cu59": "9 Cu at 2.47 to 2.57, Mo65 2.57", "Mo65": "O67 1.73, O66 1.73, Cl68 2.27, Cu59 2.57, Cu60 2.79, Cu55 2.79", "Cl69": "Cu58 2.34, Cu63 2.34"}, "bader_charges_e": {"Cu58": 0.14, "Cu59": -0.1, "Mo65": 2.0, "Cl69": -0.56, "sum over the atoms from the gas": -0.81}, "work_function_eV": 5.31, "dipole_e_Å": -0.17, "other_bonds_since_the_reactants": "Cu55–Mo65, Cu55–O67, Cu60–Mo65, Cu60–O66 and Cu63–Cl69 formed"}, {"state": "the path's end", "is": "a minimum", "energy_eV": -1.77, "lengths_Å": {"Mo65–Cl69": 4.35, "Cl69–Cu58": 2.41, "Mo65–Cu59": 2.51}, "bonded_neighbours_Å": {"Cu58": "Cl69 2.41, 9 Cu at 2.48 to 2.60", "Cu59": "9 Cu at 2.48 to 2.56, Mo65 2.51", "Mo65": "O67 1.73, O66 1.74, Cl68 2.25, Cu59 2.51, Cu60 2.69, Cu55 2.69", "Cl69": "Cu62 2.28, Cu58 2.41, Cu63 2.41"}, "bader_charges_e": {"Cu58": 0.14, "Cu59": -0.17, "Mo65": 1.93, "Cl69": -0.53, "sum over the atoms from the gas": -0.9}, "work_function_eV": 5.24, "dipole_e_Å": -0.14, "other_bonds_since_the_reactants": "Cu55–Mo65, Cu55–O67, Cu60–Mo65, Cu60–O66, Cu62–Cl69 and Cu63–Cl69 formed"}, {"state": "the settled product", "bonded_neighbours_Å": {"Cu58": "9 Cu at 2.48 to 2.55", "Cu59": "9 Cu at 2.45 to 2.62, Mo65 2.46", "Mo65": "O67 1.73, O66 1.74, Cl68 2.26, Cu59 2.46, Cu64 2.71, Cu60 2.71", "Cl69": "Cu51 2.35, Cu62 2.36, Cu63 2.36"}, "bader_charges_e": {"Cu58": 0.01, "Cu59": -0.19, "Mo65": 1.94, "Cl69": -0.54}, "work_function_eV": 5.26, "dipole_e_Å": -0.15}], "vibrations_at_its_top": {"method": "r²SCAN+rVV10, harmonic, with imaginary wavenumbers written as negative", "moving_atoms": "Cl2MoO2", "zero_point_energy_less_the_reactants_eV": -0.01, "wavenumbers_per_cm": [890, 839, 415, 311, 293, 266, 225, 130, 128, 109, 106, 70, 47, 19, -86]}, "positions_Å": {"the saddle": "Cu55 -0.04 10.14 12.23; Cu58 3.76 7.95 12.18; Cu59 2.50 10.19 12.14; Cu60 1.27 12.41 12.23; Cu63 5.07 10.21 12.18; Mo65 1.53 10.75 14.45; O66 1.33 12.46 14.28; O67 -0.04 10.06 14.28; Cl68 2.32 10.31 16.53; Cl69 4.27 9.16 14.11", "the settled product": "Cu51 7.59 10.20 12.19; Cu58 3.74 7.98 12.11; Cu59 2.49 10.13 12.08; Cu60 1.20 12.37 12.23; Cu62 6.29 7.95 12.19; Cu63 5.00 10.17 12.18; Cu64 3.81 12.39 12.22; Mo65 2.52 11.21 14.29; O66 3.93 12.23 14.28; O67 1.10 12.20 14.31; Cl68 2.54 9.53 15.80; Cl69 6.31 9.45 14.00"}}, {"sort": "scission of its Mo–Cl bond", "equation": "MoO₂Cl₂ → MoO₂Cl* + Cl*", "reacting_bonds": {"where_the_path's_search_began": "over one Cu atom", "bonds_to_break": ["Mo65–Cl68"], "pairs_that_the_search_drew_together": ["Mo65–Cu60", "Cl68–Cu60"]}, "outcome": "One saddle was found on the path. The product has a lower form, which a learned potential found and DFT relaxed, and the way to it wasn't calculated. The reaction energy is that form's.", "values": [{"quantity": "barrier, from the bound molecule to the highest saddle", "eV": {"r²SCAN+rVV10": 0.09, "optB88-vdW": 0.13, "rev-vdW-DF2": 0.12, "RPBE": 0.11}, "agreement": "The slab's 3 methods with dispersion span 0.04 eV, about a value near zero."}, {"quantity": "energy of the highest saddle, from the reactants apart", "eV": {"r²SCAN+rVV10": -1.36, "optB88-vdW": -0.8, "rev-vdW-DF2": -0.76, "RPBE": 0.59}, "agreement": "The slab's 3 methods with dispersion agree on the sign, and span 0.60 eV, or 44% of r²SCAN+rVV10's value. RPBE, without dispersion, has the opposite sign to r²SCAN+rVV10."}, {"quantity": "reaction energy with all the products on the surface, from the reactants apart", "eV": {"r²SCAN+rVV10": -1.89, "optB88-vdW": -1.25, "rev-vdW-DF2": -1.21, "RPBE": 0.19}, "agreement": "The slab's 3 methods with dispersion agree on the sign, and span 0.68 eV, or 36% of r²SCAN+rVV10's value. RPBE, without dispersion, has the opposite sign to r²SCAN+rVV10."}], "notes": ["In the potential, 13 of the 16 paths that were found reached the product with no saddle."], "states": [{"state": "the saddle", "is": "a saddle", "energy_eV": -1.36, "lengths_Å": {"Mo65–Cl68": 3.19, "Mo65–Cu60": 2.58, "Cl68–Cu60": 2.87}, "imaginary_wavenumber_per_cm": 92, "bonded_neighbours_Å": {"Cu60": "9 Cu at 2.49 to 2.56, Mo65 2.58", "Mo65": "O66 1.73, O67 1.73, Cl69 2.27, Cu60 2.58, Cu56 2.79, Cu55 2.80", "Cl68": "Cu64 2.33, Cu61 2.34"}, "bader_charges_e": {"Cu60": -0.1, "Mo65": 2.01, "Cl68": -0.56, "sum over the atoms from the gas": -0.81}, "work_function_eV": 5.33, "dipole_e_Å": -0.18, "other_bonds_since_the_reactants": "Cu55–Mo65, Cu55–O66, Cu56–Mo65, Cu56–O67, Cu61–Cl68 and Cu64–Cl68 formed"}, {"state": "the settled product", "bonded_neighbours_Å": {"Cu60": "9 Cu at 2.45 to 2.59, Mo65 2.46", "Mo65": "O67 1.73, O66 1.74, Cl69 2.26, Cu60 2.46, Cu55 2.70, Cu56 2.71", "Cl68": "Cu50 2.34, Cu49 2.34, Cu61 2.38"}, "bader_charges_e": {"Cu60": -0.19, "Mo65": 1.94, "Cl68": -0.53}, "work_function_eV": 5.27, "dipole_e_Å": -0.15}]}], "other_sorts_that_were_searched": [{"sort": "scission of its Mo–O bond", "equation": "MoO₂Cl₂ → MoOCl₂* + O*", "outcome": "The potential ranked it behind those above, so DFT didn't follow it."}], "rates": {"about": "Rates are by transition-state theory, from each named method's energies on r²SCAN+rVV10's structures, with a value for each temperature. The spread is the range of the methods' logarithms. rev-vdW-DF2 and optB88-vdW are close kin, so their agreement shows little. Gases are ideal, with their translation, rigid rotation, symmetry number and spin. Calculated vibrations are r²SCAN+rVV10's harmonic ones, of the whole molecule and of the surface's light atoms that it engages. A small imaginary one counts as real, and any under 50 cm⁻¹ is raised to that. Estimated vibrations come from a rule of ours, which turns a gas's rigid motions into soft vibrations and is fitted to calculated ones, so their prefactors are only typical ones. On 919 calculated states, most of them outside that fit, it misses the free energy's thermal part by 12% on average (about 13-fold in a rate at 280 °C), and by far more with bulky ligands, so it's shifted to match a like calculated state where there is one. Every site is taken to cover 0.2 nm², to match the calculated one, to ignore its neighbours and to trap each molecule that strikes it while it's empty. Desorption follows from that by detailed balance. “At once” marks a constant over kT/h, about 10¹³ s⁻¹, where this theory fails and no spread is given. A reaction's rate is how fast an unreacted site is converted for good, if that were its only reaction. A product can fall back until its by-product leaves, or until a further step uses it up, which is assumed to take a second. Only the time that a site spends unreacted is counted, so a rate can exceed that step's. The rate includes the wait for a molecule, so it can't exceed the collisions, and methods that all reach that limit may still differ on the barrier. Tunnelling, other conformers and a weakly bound molecule's free gliding are left out, so the spread isn't the whole error. These are single steps on an ideal face, and not rates of growth.", "celsius": [150, 250, 350, 450], "gas_pressure_Pa": 10, "log10_collisions_with_a_site_per_second": [4.3, 4.2, 4.2, 4.1], "the_whole_molecule": {"vibrations": "calculated", "entropy_of_adsorption_J_per_mol_K_at_250_C_and_1_bar": -167, "desorption": {"log10_prefactor_per_second_at_250_C": 16.7, "arrhenius_activation_energy_eV_at_250_C": {"r²SCAN+rVV10": 1.35, "rev-vdW-DF2": 0.78, "optB88-vdW": 0.83}, "log10_rate_constant_per_second": {"r²SCAN+rVV10": [0.6, 3.7, 5.8, 7.2], "rev-vdW-DF2": [7.4, 9.2, 10.4, 11.2], "optB88-vdW": [6.8, 8.7, 10.0, 10.8], "spread": [6.8, 5.5, 4.6, 4.0]}}, "log10_share_of_sites_taken_if_it_did_not_react": {"r²SCAN+rVV10": [0.0, -0.1, -1.6, -3.1], "rev-vdW-DF2": [-3.1, -5.0, -6.2, -7.1], "optB88-vdW": [-2.5, -4.5, -5.8, -6.7], "spread": [3.1, 4.9, 4.6, 4.0]}}, "reactions": [{"equation": "MoO₂Cl₂ → MoO₂Cl* + Cl*", "note": "By r²SCAN+rVV10 at 350 °C its product mostly falls back, so its rate rests on the assumed further step, and would be higher if that is quicker, as when its parts move apart on the metal or one of them desorbs.", "vibrations": "calculated", "over_its_transition_state_from_the_bound_molecule": {"log10_prefactor_per_second_at_250_C": 12.2, "arrhenius_activation_energy_eV_at_250_C": {"r²SCAN+rVV10": 0.08, "rev-vdW-DF2": 0.12, "optB88-vdW": 0.13}, "log10_rate_constant_per_second": {"r²SCAN+rVV10": [11.2, 11.4, 11.5, 11.6], "rev-vdW-DF2": [10.7, 11.0, 11.2, 11.3], "optB88-vdW": [10.6, 10.9, 11.1, 11.3], "spread": [0.6, 0.5, 0.4, 0.3]}}, "log10_reverse_rate_constant_per_second": {"r²SCAN+rVV10": [6.0, 7.2, 8.0, 8.7], "rev-vdW-DF2": [6.8, 7.9, 8.6, 9.1], "optB88-vdW": [6.8, 7.9, 8.6, 9.2], "spread": [0.8, 0.7, 0.6, 0.5]}, "log10_rate_of_first_reaching_its_product_per_site_per_second": {"r²SCAN+rVV10": [4.3, 4.2, 4.2, 4.1], "rev-vdW-DF2": [4.3, 4.2, 4.1, 3.9], "optB88-vdW": [4.3, 4.2, 4.1, 4.0], "spread": [0.0, 0.0, 0.1, 0.2]}, "log10_rate_per_site_per_second_if_it_were_the_only_reaction": {"r²SCAN+rVV10": [4.2, 3.8, 1.9, -0.1], "rev-vdW-DF2": [0.9, -1.8, -3.6, -4.8], "optB88-vdW": [1.3, -1.5, -3.3, -4.6], "spread": [3.3, 5.6, 5.5, 4.7]}}, {"equation": "MoO₂Cl₂ → MoO₂Cl* + Cl*", "note": "By r²SCAN+rVV10 at 250 °C its product mostly falls back, so its rate rests on the assumed further step, and would be higher if that is quicker, as when its parts move apart on the metal or one of them desorbs.", "vibrations": "calculated and estimated", "over_its_transition_state_from_the_bound_molecule": {"log10_prefactor_per_second_at_250_C": 12.2, "log10_rate_constant_per_second": {"r²SCAN+rVV10": [11.2, 11.4, 11.5, 11.6], "rev-vdW-DF2": [10.8, 11.0, 11.2, 11.4], "optB88-vdW": [10.7, 11.0, 11.2, 11.3], "spread": [0.5, 0.4, 0.3, 0.3]}}, "log10_rate_per_site_per_second_if_it_were_the_only_reaction": {"r²SCAN+rVV10": [4.2, 3.7, 1.7, -0.3], "rev-vdW-DF2": [0.7, -2.0, -3.7, -5.0], "optB88-vdW": [1.1, -1.6, -3.4, -4.7], "spread": [3.5, 5.7, 5.4, 4.7]}}]}, "run_times": ["placing of the adsorbate's starts, by geometry alone: 2 s on 4 vCPUs (AMD EPYC).", "relaxations with a learned potential, and not DFT, 2 runs (69 atoms): 3 to 17 s each on one shared H100.", "anneals by molecular dynamics, and relaxations with a learned potential, and not DFT, 3 runs (69 atoms): 30 to 72 s each on one shared H100.", "search for poses with the learned potential PET-MAD-S 1.6.0 and D3 (69 atoms): 734 s on 16 vCPUs (Intel Xeon).", "r²SCAN+rVV10 relaxation, with the learned potential PET-MAD choosing the steps, 10 runs (64 to 69 atoms): 77 to 753 s each on 16 vCPUs (AMD EPYC).", "r²SCAN+rVV10 single point, with a search for lower electronic states, 9 runs (64 to 69 atoms): 531 to 1,526 s each on 16 vCPUs (AMD EPYC, Intel Xeon).", "r²SCAN+rVV10 relaxation of a molecule in the DFT code, with the learned potential PET-MAD choosing the steps (5 atoms): 22 s on 8 vCPUs (AMD EPYC).", "r²SCAN+rVV10 single point of a molecule in the DFT code, with a search for lower electronic states (5 atoms): 33 s on 8 vCPUs (AMD EPYC).", "search for the step's paths with the learned potential PET-MAD and D3(BJ), 2 runs (69 atoms): 1,885 to 4,623 s each on 16 vCPUs (AMD EPYC).", "r²SCAN+rVV10 search for saddles and their ends in the DFT code, with the learned potential PET-MAD choosing the steps, 2 runs (69 atoms): 2,806 to 3,060 s each on 16 vCPUs (AMD EPYC).", "rev-vdW-DF2 single point, with a search for lower electronic states, 4 runs (64 to 69 atoms): 202 to 459 s each on 16 vCPUs (AMD EPYC, Intel Xeon).", "a run of the DFT code that needed more memory, 4 runs (69 atoms): 467 to 1,328 s each on 16 vCPUs (AMD EPYC).", "optB88-vdW single point, with a search for lower electronic states, 2 runs (69 atoms): 273 to 319 s each on 32 vCPUs (AMD EPYC, Intel Xeon).", "RPBE single point, with a search for lower electronic states, 4 runs (64 to 69 atoms): 207 to 802 s each on 16 vCPUs (AMD EPYC).", "rev-vdW-DF2 single point of a molecule in the DFT code, with a search for lower electronic states (5 atoms): 16 s on 8 vCPUs (AMD EPYC).", "optB88-vdW single point of a molecule in the DFT code, with a search for lower electronic states (5 atoms): 15 s on 8 vCPUs (AMD EPYC).", "RPBE single point of a molecule in the DFT code, with a search for lower electronic states (5 atoms): 9 s on 8 vCPUs (AMD EPYC).", "optB88-vdW single point, with a search for lower electronic states, 2 runs (64 to 69 atoms): 211 to 407 s each on 16 vCPUs (AMD EPYC).", "rev-vdW-DF2 single points on 3 structures in the DFT code, with a search for lower electronic states, 2 runs (69 atoms): 1,265 to 1,720 s each on 16 vCPUs (AMD EPYC).", "optB88-vdW single points on 3 structures in the DFT code, with a search for lower electronic states (69 atoms): 1,018 s on 16 vCPUs (AMD EPYC).", "RPBE single points on 3 structures in the DFT code, with a search for lower electronic states, 2 runs (69 atoms): 1,076 to 1,723 s each on 16 vCPUs (AMD EPYC).", "r²SCAN+rVV10 single point, with a search for lower electronic states (69 atoms): 612 s on 32 vCPUs (Intel Xeon).", "optB88-vdW single points on 3 structures in the DFT code, with a search for lower electronic states (69 atoms): 834 s on 32 vCPUs (AMD EPYC).", "r²SCAN+rVV10 force constants by finite differences in the DFT code, 4 runs (69 atoms): 2,225 to 2,828 s each on 16 vCPUs (AMD EPYC, Intel Xeon).", "r²SCAN+rVV10 force constants by finite differences in the DFT code (5 atoms): 143 s on 8 vCPUs (AMD EPYC)."]}